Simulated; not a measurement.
{"formula": "Zr13Ti2", "space_group": "P-1", "property": "relaxed structure and formation energy", "method": {"name": "r²SCAN", "program": "dft", "known_error": "On alloys and other crystals with few anions or none in our tests, it missed measured formation enthalpies by 0.05 eV per atom and volumes by 1.5% on average. Its competing phases and elements may have used any of our builds. Put on one zero, their energies agreed within 0.13 meV per atom in nine of ten, but about one magnetic run in fifty ended in another state."}, "notes": ["A learned potential took the relaxation's first steps, and DFT finished it. No distortion of lower symmetry was looked for, except any that an order of spins or orbitals brings, so the crystal may be unstable against one.", "The hull is built from a list of measured and predicted phases of these elements, in the same method. Most of those were relaxed by a learned potential and then loosely by DFT, which in a few left the potential's cell as it was.", "In our tests the cohesive energies of 22 transition metals missed by 0.4 eV per atom on average, and a compound carries its elements' errors in proportion.", "The states at the Fermi level are averaged over about 0.1 eV.", "A label such as Zr1 counts that element's sites, in the structure's order.", "The formation energy is relative to ω-Zr (lower in r²SCAN than its usual form) and ω-Ti (lower in r²SCAN than its usual form).", "Our list of phases has no other structure of this formula, so none was compared."], "structure": {"cell": {"a": 5.886, "b": 7.981, "c": 8.004, "alpha": 65.32, "beta": 81.16, "gamma": 81.31}, "sites": [["Zr", "1a", 0, 0, 0], ["Zr", "2i", 0.0983, 0.4358, 0.7567], ["Zr", "2i", 0.1968, 0.1977, 0.2044], ["Zr", "2i", 0.29, 0.9682, 0.6284], ["Zr", "2i", 0.2975, 0.6323, 0.9667], ["Zr", "2i", 0.3973, 0.3995, 0.4025], ["Zr", "2i", 0.4927, 0.8334, 0.1711], ["Ti", "2i", 0.1, 0.767, 0.4329]], "relaxed_in": "r²SCAN", "before_relaxation": {"source": "a calculated one from the Alexandria database", "space_group": "P-1", "cell": {"a": 5.884, "b": 7.974, "c": 8, "alpha": 65.49, "beta": 81.29, "gamma": 81.44}, "sites": [["Zr", "1a", 0, 0, 0], ["Zr", "2i", 0.0985, 0.4358, 0.7559], ["Zr", "2i", 0.1975, 0.1981, 0.2036], ["Zr", "2i", 0.2889, 0.969, 0.6274], ["Zr", "2i", 0.2968, 0.6326, 0.9667], ["Zr", "2i", 0.3977, 0.3994, 0.402], ["Zr", "2i", 0.4925, 0.8334, 0.1718], ["Ti", "2i", 0.0995, 0.7674, 0.4329]]}}, "values": {"formation_energy_eV_per_atom": 0.019, "energy_above_hull_meV_per_atom": 19, "cohesive_energy_eV_per_atom": 5.54, "band_gap_eV": 0.0, "states_at_fermi_level_per_eV_per_atom": 0.89, "unenhanced_sommerfeld_coefficient_mJ_per_K2_per_mol_of_atoms": 2.1, "density_g_per_cm3": 6.33, "volume_Å3_per_atom": 22.4, "magnetic_order": "none", "dimensions_of_bonding": 3, "is_polar": false, "nearest_neighbours_Å": {"Zr–Ti": 2.82, "Zr–Zr": 2.89}, "neighbours": {"Zr1 and Zr3": "12 Zr at 3.13 to 3.38 Å and 2 Ti at 3.24 to 3.27 Å", "Zr2 and Zr4": "2 Ti at 2.83 to 3.07 Å and 9 Zr at 2.90 to 3.38 Å", "Zr5": "11 Zr at 2.89 to 3.32 Å", "Zr6": "11 Zr at 3.12 to 3.30 Å and 3 Ti (2 at 3.26 and 1 at 3.29 Å)", "Zr7": "1 Ti at 2.82 Å and 10 Zr at 2.91 to 3.35 Å", "Ti": "11 Zr at 2.82 to 3.29 Å"}, "lowest_mixture_of_other_formulas": [{"formula": "Zr", "share_of_atoms": 0.867}, {"formula": "Ti", "share_of_atoms": 0.133}], "energy_above_that_mixture_meV_per_atom": 19}, "notes_on_the_results": {"notes": ["The relaxed crystal is itself among the listed phases, one from Alexandria.", "No state is clearly lower than this one, of those found from 14 collinear starts."]}, "run_times": {"relaxation_and_ground_state": ["The learned potential PET-MAD, first guess at the structure, which DFT may not use (15 atoms): 15 s on 4 vCPUs (AMD EPYC).", "r²SCAN single point, 33 runs: from 8 s (15 atoms, 96 k-points, light settings) to 2.3 min (15 atoms, 294 k-points, spin-polarised) on 16 vCPUs (AMD EPYC), summing to 24 min.", "r²SCAN relaxation (15 atoms, 140 k-points, 4 steps): 26 s on 16 vCPUs (AMD EPYC).", "r²SCAN single point with band energies (15 atoms, 140 k-points, bands at 357 k-points): 50 s on 16 vCPUs (AMD EPYC).", "Together these used 6.8 vCPU-hours."]}}